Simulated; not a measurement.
{"formula": "BaVSe3", "space_group": "P2_1/m", "property": "electric field gradients and quadrupole couplings", "method": {"name": "r²SCAN+rVV10", "program": "dft", "known_error": "In our tests on 74 crystals, none a known magnet or with a U, 83 quadrupole couplings lay typically 10% from the measured ones, but small ones can be far off, and in four salts with nearly degenerate d orbitals Fe's Mössbauer splittings were mostly 1.6 to 3 times too large."}, "notes": ["The gradients are for atoms at rest. Vzz is the tensor's principal value of largest size. A coupling is the size of eQVzz/h, for the isotope's tabulated quadrupole moment Q (Stone, IAEA, INDC(NDS)-0833, 2021). A site's number counts its element's sites in the structure's order.", "The gradients are those of the magnetic state, whose order, uneven filling of the orbitals or slight distortion can give a site a gradient or an asymmetry that the structure's symmetry forbids. Where it makes a site's atoms differ, the largest is given. An NQR line leaves out the hyperfine field of that order, which would split it.", "The remaining notes are on the crystal's structure and ground state.", "Without a U, the gap in r²SCAN+rVV10 of a compound with moments on an open d shell can be several times too narrow.", "r²SCAN+rVV10 can choose the wrong magnetic order, or give one to a crystal that really has none."], "caution": "The crystal's structure or ground state is in some doubt; see the notes after the results.", "values": {"sites": {"Ba": {"Vzz_1e21_V_per_m2": 4.65, "asymmetry": 0.09, "isotope": "137Ba", "quadrupole_coupling_size_MHz": 26.5, "highest_NQR_line_MHz": 13.3}, "V": {"Vzz_1e21_V_per_m2": 7.85, "asymmetry": 0.0, "Vzz_axis": "towards a neighbouring Se", "isotope": "51V", "quadrupole_coupling_size_MHz": 9.87, "highest_NQR_line_MHz": 2.12}, "Se1": {"Vzz_1e21_V_per_m2": -1.05, "asymmetry": 0.76}, "Se2": {"Vzz_1e21_V_per_m2": 3.93, "asymmetry": 0.29}}}, "structure": {"cell": {"a": 6.44, "b": 6.765, "c": 6.656, "beta": 109.94}, "sites": [["Ba", "2e", 0.2121, 0.25, 0.3044], ["V", "2e", 0.5817, 0.25, 0.9509], ["Se", "2e", 0.8565, 0.25, 0.8116], ["Se", "4f", 0.3257, 0.5071, 0.7521]], "relaxed_in": "r²SCAN+rVV10", "starting_structure": "a calculated one from the Alexandria database"}, "ground_state": {"method": "r²SCAN+rVV10", "program": "dft", "energy_above_hull_meV_per_atom": 26, "magnetic_order": "ferromagnetic", "kind_of_order_is_decided_in_this_method": false}, "notes_on_the_results": {"notes": ["By Löwdin's projections, V's d orbitals hold 3.73 electrons, and dxy + dx²−y² − (dxz + dyz)/2 − dz² is +0.39, with z along the axis of Vzz. These counts move charge from anions to cations, so they compare only between sites with like neighbours, and to about 0.03 electron. A positive imbalance makes Vzz more positive, but uneven p orbitals, which aren't counted, often outweigh it.", "The remaining notes are on the crystal's structure and ground state.", "The crystal's relaxation began in space group P2_1/c with 20 atoms in the primitive cell, and ended within 0.03 Å of the higher symmetry of space group P2_1/m.", "The crystal lies 26 meV per atom above another structure of this formula, one from the Materials Project in space group Cmc2_1.", "Another structure of this formula, a measured one (COD 1521756) in space group P6_3/mmc, lies 12 meV per atom below the crystal.", "The magnetic order is undecided, since the lowest states are too close to rank with confidence.", "The gap depends on the order: in r²SCAN+rVV10 and on the same k-points, another state, with opposed spins and no net moment, has a gap that is 0.09 eV wider."]}, "run_times": {"this_property": ["r²SCAN+rVV10 single point with electric field gradients (20 atoms, 72 k-points, spin-polarised): 74 s on 16 vCPUs (Intel Xeon).", "r²SCAN+rVV10 single point (20 atoms, 72 k-points, spin-polarised): 88 s on 16 vCPUs (Intel Xeon).", "Together these used 43 vCPU-minutes."]}}